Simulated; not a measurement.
{"formula": "TiTa4B6", "space_group": "Cmmm", "property": "Bader charges", "method": {"name": "r²SCAN, with Bader's analysis of the density", "program": "our DFT code", "known_error": "In our tests on over 100 crystals, our DFT code's and VASP's mean charges of an element differed by 0.01 e in the median, and by about 0.3 e at most, in perchlorates, where our DFT code's match a calculation with all the electrons."}, "notes": ["Sites are numbered by element in the order of the structure's list, and are given only where an element's atoms differ by 0.05 e or more.", "A Bader charge is not an oxidation state: in a salt it's usually smaller, and in an alloy it also counts how the atoms share the space.", "Our own script averages the atoms' charges, and gives any maximum of the density on a bond between two like atoms of a non-metal or metalloid to those atoms.", "Electrons between the atoms, as in an electride, count as an atom's unless the density has a maximum there.", "The values leave out spin–orbit coupling."], "structure": {"cell": {"a": 3.121, "b": 22.604, "c": 3.276}, "sites": [["Ti", "2a", 0, 0, 0], ["Ta", "4i", 0, 0.3866, 0], ["Ta", "4j", 0, 0.1939, 0.5], ["B", "4i", 0, 0.2729, 0], ["B", "4j", 0, 0.0805, 0.5], ["B", "4j", 0, 0.4615, 0.5]], "relaxed_in": "r²SCAN", "starting_structure": "a calculated one from the Open Quantum Materials Database"}, "values": {"mean_charges_e": {"Ti": 1.54, "Ta": 1.14, "B": -1.02}, "charges_of_unlike_sites_e": {"B1": -1.14, "B2": -1.09, "B3": -0.82}, "mean_basin_volumes_Å3": {"Ti": 8.5, "Ta": 12.9, "B": 9.3}}, "ground_state": {"method": "r²SCAN", "program": "our DFT code", "energy_above_hull_meV_per_atom": 12, "magnetic_order": "none"}, "run_times": {"this_property": ["Our DFT code, r²SCAN single point with Bader charges (11 atoms, 960 k-points): 15 s on 16 vCPUs (AMD EPYC)."]}}